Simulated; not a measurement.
{"formula": "AgInS2", "space_group": "I-42d", "property": "the gap in a hybrid made for molecules, with unscreened exchange at long range", "method": {"name": "a long-range corrected hybrid, starting from the crystal as relaxed in r²SCAN", "program": "dft", "settings": {"hybrid": "LC-wPBE"}, "run_in": "LC-ωPBE", "as_run": ["The DFT code calculated the crystal as relaxed in r²SCAN, with no atom moved, in LC-ωPBE, which has no exact exchange at short range and 100% at long range, on PBE."], "in_general": "CAM-B3LYP (Yanai et al., 2004) and LC-ωPBE (Vydrov and Scuseria, 2006) lack a crystal's screening. Spin–orbit coupling and zero-point motion are left out. Allowing for those, in our tests CAM-B3LYP's gaps were 1 to 3 eV too wide in semiconductors and main-group oxides, and LC-ωPBE's 4 to 5, reaching 5 and 7 with partly filled d shells. CAM-B3LYP was within about 1 eV in alkali halides and alkaline-earth fluorides. The DFT code gives the levels and the moments. Our own scripts find the band edges, taking levels between the k-mesh's points from a like hybrid of shorter range."}, "notes": ["The DFT code calculated the crystal as relaxed in r²SCAN, with no atom moved, in LC-ωPBE, which has no exact exchange at short range and 100% at long range, on PBE."], "values": {"band_gap_by_LC-ωPBE_in_eV": 6.27}, "structure": {"cell": {"a": 5.897, "c": 11.328}, "sites": [["Ag", "4a", 0, 0, 0], ["In", "4b", 0, 0, 0.5], ["S", "8d", 0.2618, 0.25, 0.125]], "relaxed_in": "r²SCAN", "starting_structure": "a measured one from the Crystallography Open Database"}, "notes_on_the_results": {"notes": ["Band gap (LC-ωPBE): 6.27 eV, direct, at Γ. r²SCAN's own gap is 0.82 eV, and direct."]}, "run_times": {"this_calculation": ["LC-ωPBE single point (8 atoms, 75 k-points): 85 s on 16 vCPUs (Intel Xeon).", "The DFT code, double-range-separated hybrid single point with band energies (8 atoms, 75 k-points, bands at 2 k-points): 85 s on 16 vCPUs (Intel Xeon).", "Together these used 45 vCPU-minutes."]}}